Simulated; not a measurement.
{"formula": "Pt3Sb2", "space_group": "P-3m1", "property": "Bader charges", "method": {"name": "r²SCAN, with Bader's analysis of the density", "program": "our DFT code", "known_error": "In our tests on over 100 crystals, our DFT code's and VASP's mean charges of an element differed by 0.01 e in the median, and by about 0.3 e at most, in perchlorates, where our DFT code's match a calculation with all the electrons."}, "notes": ["Sites are numbered by element in the order of the structure's list, and are given only where an element's atoms differ by 0.05 e or more.", "A Bader charge is not an oxidation state: in a salt it's usually smaller, and in an alloy it also counts how the atoms share the space.", "Our own script averages the atoms' charges, and gives any maximum of the density on a bond between two like atoms of a non-metal or metalloid to those atoms.", "Electrons between the atoms, as in an electride, count as an atom's unless the density has a maximum there.", "The values leave out spin–orbit coupling."], "structure": {"cell": {"a": 4.47, "c": 5.778}, "sites": [["Pt", "1a", 0, 0, 0], ["Pt", "2d", "1/3", "2/3", 0.2158], ["Sb", "2d", "1/3", "2/3", 0.7086]], "relaxed_in": "r²SCAN", "starting_structure": "a calculated one from the Alexandria database"}, "values": {"mean_charges_e": {"Pt": -0.58, "Sb": 0.87}, "charges_of_unlike_sites_e": {"Pt1": -0.34, "Pt2": -0.7}, "mean_basin_volumes_Å3": {"Pt": 20.5, "Sb": 19.3}}, "ground_state": {"method": "r²SCAN", "program": "our DFT code", "energy_above_hull_meV_per_atom": 90, "magnetic_order": "none"}, "notes_on_the_results": {"notes": ["The remaining notes are on the crystal's structure and ground state.", "The crystal lies 90 meV per atom above another structure of this formula, one from our own calculations in space group R32.", "Another structure of this formula, one from the Materials Project in space group Ibam, lies 82 meV per atom below the crystal."]}, "run_times": {"this_property": ["Our DFT code, r²SCAN single point with Bader charges (5 atoms, 972 k-points): 22 s on 4 vCPUs (Intel Xeon)."]}}